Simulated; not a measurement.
{"formula": "Ba2Hf3O8", "space_group": "C2/m", "property": "point defect", "of": {"defect": "Hf on Ba's site"}, "method": {"name": "DD-RSH-CAM supercell at one k-point, with the atoms held where r²SCAN left them after a search in PBEsol, and corrected for its size", "program": "VASP 6.6.1, with our DFT code for the band gap and the permittivities, and pydefect 0.10.1 for the correction"}, "notes": ["Charges from +2 to 0 were calculated, in a supercell of 65 atoms whose images lie 10.2 Å apart. There, at one mean-value k-point, away from Γ, VASP relaxed twelve defect structures with PBEsol, and then, with r²SCAN, the best at each charge that the defect held. A relaxation stops, often at its first step in the second functional, once it is predicted to gain under 4 meV more in the first or 8 meV in the second, and that gain is counted. One that runs out of steps may have up to 50 meV left. The size correction (after Kumagai and Oba) uses a static permittivity of 11.3 to 19.7 by axis.", "Each charge's spin was chosen at a k-point that splits degenerate levels, and in PBEsol unless another came close there, so a higher one may be the true one. Only the nearest neighbours are listed, so longer bonds may be left out.", "The remaining notes are on the crystal's structure and ground state.", "The gap in r²SCAN is typically 20 to 30% too narrow, by our tests."], "caution": "Some of these results are doubtful; see the notes after them.", "values": {"host_band_gap_eV": 7.26, "stable_charges": null, "transition_levels": [{"charges": "+2/+1", "above_valence_band_eV": 5.84, "below_conduction_band_eV": 1.42}, {"charges": "+1/0", "above_valence_band_eV": 6.06, "below_conduction_band_eV": 1.2}]}, "structure": {"cell": {"a": 12.556, "b": 6.561, "c": 5.521, "beta": 110.33}, "sites": [["Ba", "4i", 0.2811, 0, 0.8343], ["Hf", "2a", 0, 0, 0], ["Hf", "4h", 0, 0.2616, 0.5], ["O", "4i", 0.0907, 0, 0.402], ["O", "4i", 0.3995, 0, 0.5268], ["O", "8j", 0.0947, 0.2153, 0.8855]], "relaxed_in": "r²SCAN", "starting_structure": "a calculated one from the Alexandria database"}, "ground_state": {"method": "r²SCAN", "program": "our DFT code", "energy_above_hull_meV_per_atom": 104, "magnetic_order": "none"}, "notes_on_the_results": {"notes": ["VASP then ran DD-RSH-CAM on three of the defect's structures and on the perfect cell, with the atoms held. Those are the states that were stable in r²SCAN or might become so, with any other spin that lay lowest in PBEsol but that neither of the two could hold, and the hybrid hasn't tested any other charge. The valence-band top is the perfect cell's highest level, moved by r²SCAN's step from its k-point to the true top, and the gap of 7.3 eV is DD-RSH-CAM's by our DFT code. These values leave out spin–orbit coupling, which hardly changes the ground state's gap. DD-RSH-CAM's share of exact exchange falls from 100% at short range to 28% at long range, which is the inverse of the crystal's electronic permittivity, and is half way between at 0.3 Å. Where a band edge is made of d levels whose shell isn't full, DD-RSH-CAM's gap can be far too wide: by 1 to 3 eV in the monoxides from MnO to NiO (Liu et al., 2020, J. Phys.: Condens. Matter 32, 015502). In our tests it is 0.7 eV too wide in TiO₂, whose shell is empty, and in LiCoO₂, whose cobalt has no moment, it is 6.5 eV where HSE06 gives 4.2.", "The study in r²SCAN has these doubts. A separate search, for the crystal's doping limits, found this defect lower, with a formation energy at the valence-band top of −7.53 eV at a charge of +3. So which charges are stable isn't settled, nor is any level or energy that this undercuts. The hybrid ran only on its structures, so a level beside a charge of +3 isn't settled here either.", "As the Fermi level rises through the gap, the defect's charge seems to go from +2 to +1, then 0. (+2/+1) lies 5.84 eV above the valence-band top and 1.42 eV below the conduction-band bottom. (+1/0) lies 6.06 eV above the valence-band top and 1.20 eV below the conduction-band bottom. No negative state was found to be stable in the gap.", "Counting from the valence-band top, the study from r²SCAN's energies, in HSE06's gap of 5.7 eV, has (+2/+1) at 4.82 eV; (+1/0) at 4.84 eV. That puts (+2/+1) 0.89 eV and (+1/0) 0.86 eV below HSE06's conduction-band bottom.", "At a charge of +2, it has 4 O at 1.96 to 2.09 Å, where Ba had 6 O at 2.58 to 2.83 Å (of which 2 O are now 3.08 to 3.44 Å away), and lies 0.5 Å off the site, and one O atom has moved 1.0 Å towards the defect's site. At a charge of +1, with one unpaired electron and 66% of the atoms' spin on two Hf, it has 4 O at 1.94 to 2.03 Å, where Ba had 6 O at 2.58 to 2.83 Å (of which 2 O are now 3.35 to 3.67 Å away), and lies 0.7 Å off the site, and one O atom has moved 1.5 Å towards the defect's site. At a charge of 0, it has 4 O at 2.09 to 2.19 Å, where Ba had 6 O at 2.58 to 2.83 Å (of which 2 O are now 3.29 to 3.59 Å away), and lies 0.7 Å off the site.", "Where Hf has a partly filled d or f shell, its levels are less sure, since its structures and spins come from semilocal functionals, and a hybrid too can misplace such a shell. No run was made at a negative charge, since the search stops where PBEsol shows no level of the defect's own for more electrons, so such a state isn't ruled out.", "The charge +1 is stable by only 0.11 eV, which is within this method's error, so it may not be stable at all."], "on_the_method": {"known_error": "This sort of defect wasn't checked systematically, but donors' levels deeper than 0.1 eV were 0.4 eV from measured ones on average, and anion vacancies' 0.2 eV."}}, "run_times": {"this_property": ["Our DFT code, r²SCAN DFPT permittivity and Born charges with their ground state (13 atoms, 48 k-points, further k-points of its own for the field's response): 50 s on 4 vCPUs (Intel Xeon Platinum 8488C).", "Our DFT code, RPA@r²SCAN dielectric matrix at one q-point with its ground state (13 atoms, 4 k-points, 890 empty bands, 150 eV screening cutoff): 35 s on 16 vCPUs (Intel Xeon).", "Our DFT code, DD-RSH-CAM single point (13 atoms, 30 k-points): 53 s on 16 vCPUs (Intel Xeon).", "Our DFT code, DD-RSH-CAM's screened stand-in single point with band energies (13 atoms, 30 k-points, bands at 5 k-points): 2.1 min on 16 vCPUs (Intel Xeon).", "Our DFT code, r²SCAN single point (13 atoms, 48 k-points): 9 s on 4 vCPUs (Intel Xeon Platinum 8375C).", "Our DFT code, HSE06 single point with band energies (13 atoms, 30 k-points, bands at 5 k-points): 1.7 min on 16 vCPUs (Intel Xeon).", "Our DFT code, r²SCAN single point with band energies (13 atoms, 100 k-points, bands at 4 k-points): 18 s on 4 vCPUs (Intel Xeon).", "Our DFT code, r²SCAN DFPT Γ-point phonons, permittivity and Born charges with their ground state (13 atoms, 48 k-points, further k-points of its own for the field's response): 4 s on one H100 GPU.", "pydefect, finite-size charge corrections, 11 runs: 2 s each on 4 vCPUs (Intel Xeon), summing to 22 s.", "Its runs, timed or not, include those on the perfect crystal, and the semilocal search for the defect's structures."]}}